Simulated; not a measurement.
{"formula": "MgRhAsO6", "space_group": "P-31c", "property": "magnetic ordering temperature, exchange couplings and magnons", "method": {"name": "r²SCAN fit to collinear orders' energies, with a classical Monte Carlo", "program": "The DFT code and UppASD 6.0.2", "known_error": "On insulators in our tests, it came within a quarter of the measured ordering temperature for 8 of 17, and was mostly too high."}, "notes": ["The couplings are from the energies of collinear orders, with the relaxed crystal held. 11 runs were made, in cells of up to 36 atoms. The k-meshes have 48 to 144 points.", "The Curie–Weiss temperature is much rougher than an ordering temperature, and can have the wrong sign where couplings compete.", "A coupling's neighbours are the number of such pairs that an atom of its first site has, on average.", "With the same couplings, quantum spins S would have mean-field and Curie–Weiss temperatures (S + 1)/S times as large as these classical ones.", "The remaining notes are on the crystal's structure and ground state.", "r²SCAN can choose the wrong magnetic order, or give one to a crystal that really has none."], "caution": "Some of these results are doubtful; see the notes after them.", "values": {"neel_temperature_K": 382, "mean_field_temperature_K": 626, "curie_weiss_temperature_K": 593, "model_keeps_the_order": true, "magnon_bandwidth_meV": 241, "fastest_magnon_speed_km_per_s": 14, "slowest_magnon_speed_km_per_s": 2.9, "mean_spins_with_what_they_induce_μB": {"Rh": 2.0}, "chief_couplings": [{"pair": "Rh–Rh", "distance_Å": 4.93, "neighbours": 6, "spins": "parallel", "J_meV": 26.3}, {"pair": "Rh–Rh", "distance_Å": 5.27, "neighbours": 6, "spins": "opposed", "J_meV": -1.0}, {"pair": "Rh–Rh", "distance_Å": 7.22, "neighbours": 6, "spins": "opposed", "J_meV": 0.28}]}, "structure": {"cell": {"a": 4.935, "c": 8.867}, "sites": [["Mg", "2b", 0, 0, 0], ["Rh", "2c", "1/3", "2/3", 0.25], ["As", "2d", "2/3", "1/3", 0.25], ["O", "12i", 0.0179, 0.3622, 0.6362]], "relaxed_in": "r²SCAN", "starting_structure": "a calculated one from the Alexandria database"}, "ground_state": {"method": "r²SCAN", "program": "dft", "energy_above_hull_meV_per_atom": 101, "magnetic_order": "antiferromagnetic"}, "notes_on_the_results": {"notes": ["They are fitted to E = −Σ J e·e over pairs of unit vectors, so a positive J favours parallel spins. There are 4 couplings, out to 8.9 Å, which take in those of longer bonds. Of the couplings, 1 is too small to tell from none, and taken as none. The fit has no separate term for 3 bonds within that reach, the shortest at 8.55 Å, so their couplings are either missing or taken in by others. The fit misses the energies by 0.50 meV per spin, where those energies span 110 meV per spin.", "All of one atom's couplings add up to: Rh +162 meV. In such a sum each counts as positive where it favours this order. In the model, parallel spins lie 4.3 meV per spin above this order, with the structure held.", "In the model this order is stable against every small turn, so no spiral, canting or other order lies lower.", "The magnons are from linear spin-wave theory without anisotropy. The highest magnons lie above this calculation's gap of about 0.18 eV, though the theory assumes that they lie far below the electrons' own excitations. So their bandwidth may be far too high.", "The remaining notes are on the crystal's structure and ground state.", "Without a U, the gap in r²SCAN of a compound with moments on an open d shell can be several times too narrow.", "The ground state leaves out spin–orbit coupling, which is strong on Rh, and can change or remove the moments, and with them the order and any gap."]}, "run_times": {"this_property": ["r²SCAN single point, 2 runs (18 atoms, 144 k-points, spin-polarised): 15 to 28 s each on 4 vCPUs (AMD EPYC).", "r²SCAN single point, 9 runs (36 atoms, spin-polarised): from 9 s (75 k-points) to 34 s (54 k-points) on 16 vCPUs (AMD EPYC), summing to 2.6 min.", "UppASD, classical Heisenberg Monte Carlo temperature scan with the model's ground state and spin waves (2 spins and 18 couplings per cell, supercells of some thousands of spins): 41 s on 16 vCPUs (AMD EPYC).", "Together these used 55 vCPU-minutes."]}}